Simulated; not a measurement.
{"formula": "Mn2Pu3N6", "space_group": "I4/mmm", "property": "orbital make-up of the electronic states", "method": {"name": "r²SCAN, with Löwdin's projections of the states", "program": "our DFT code", "known_error": "In our tests on 61 crystals, our DFT code and VASP agreed within 0.05 eV on a centre and 1 point on a share nine times in ten, but another choice of orbitals often changes a share by 10 to 60% of itself, and typically moves a centre by 0.1 eV, or by 0.3 for an early metal's d and 0.7 for a metal's p."}, "notes": ["Our DFT code projects the states on free atoms' orbitals, made orthogonal by Löwdin's method, and our own script averages over energy, so counts and shares are approximate.", "A shell's centre is the mean energy of the middle 80% of its filled states, over all its element's atoms, and its marks are the means around their 10% and 90% points. Its count includes its share of the bonds, so a formally empty shell has one too.", "What a shell has below the lowest energy that is counted, as in the 2s bands of N, O and F, is left out, so its count can be short.", "Energies are from the Fermi level, and states are counted down to −12 eV. A shell may have gaps between its marks, so its centre is a mean and needn't be a level. Weight in a distant band can pull a mark far out, and the centre too.", "In reality the 5f states of Pu are much changed by spin–orbit coupling and by correlation, which are left out, so their figures are only a rough guide.", "Densities of states are of both spins, and are converged to about 5%, except beside narrow peaks and in dips. Those at the Fermi level are averaged over about 0.1 eV, so beside a steep edge they take in its tail.", "The rest of the states lies in shells that aren't named, such as most elements' outer s, or in no orbital, as between the atoms. Most metals' empty p shells aren't projected on, so their neighbours' counts and shares take in part of that weight.", "The d shell of Pu is wide enough to take in part of the neighbours' states, so its weight in the filled states and at the Fermi level can be too high.", "The remaining notes are on the crystal's structure and ground state.", "A partly filled 5f shell has several states in r²SCAN, and a calculation can end in one that is up to 0.1 eV per atom above the lowest, with another gap and another ranking of the magnetic orders. In our tests, r²SCAN's volumes for metals with moments on plutonium ran from 6% too small to 10% too large.", "The ground state's moments on plutonium are the spins alone, without the orbital moments that spin–orbit coupling brings. The real moments on plutonium, and their order, may be quite different, and in many such metals they vanish.", "DFT can miss strong correlation in the 5f bands of plutonium, so the real states at the Fermi level may be quite different.", "r²SCAN can give a metal moments that are too large, or that the real one lacks, and can choose the wrong order."], "values": {"filled_shells": {"Mn 3d": {"electrons_per_atom": 5.1, "centre_eV": -3.72, "lower_mark_eV": -6.0, "upper_mark_eV": -1.1}, "Pu 6d": {"electrons_per_atom": 1.5, "centre_eV": -3.83, "lower_mark_eV": -6.0, "upper_mark_eV": -1.2}, "Pu 5f": {"electrons_per_atom": 5.1, "centre_eV": -1.31, "lower_mark_eV": -3.0, "upper_mark_eV": -0.4}, "N 2p": {"electrons_per_atom": 3.9, "centre_eV": -3.83, "lower_mark_eV": -6.0, "upper_mark_eV": -1.4}}, "states_at_the_fermi_level_per_eV_per_atom": 0.68, "mean_states_per_eV_per_atom_in_ranges_from_the_fermi_level": {"−1.5 to 0 eV": 0.93, "−0.3 to 0 eV": 0.55, "0 to 0.3 eV": 0.58, "0 to 1.5 eV": 0.63}, "shares_at_the_fermi_level_percent": {"Pu 5f": 81, "Mn 3d": 9, "N 2p": 5, "Pu 6d": 4, "the rest": 1}, "states_at_the_fermi_level_per_eV_per_atom_of_its_element": {"Mn 3d": 0.34, "Pu 6d": 0.11, "Pu 5f": 2.02, "N 2p": 0.056}}, "structure": {"cell": {"a": 3.763, "c": 18.786}, "sites": [["Mn", "4e", 0, 0, 0.3989], ["Pu", "2a", 0, 0, 0], ["Pu", "4e", 0, 0, 0.1787], ["N", "4e", 0, 0, 0.3001], ["N", "8g", 0, 0.5, 0.0839]], "relaxed_in": "r²SCAN", "starting_structure": "a calculated one from the Alexandria database"}, "ground_state": {"method": "r²SCAN", "program": "our DFT code", "energy_above_hull_meV_per_atom": 0, "magnetic_order": "ferrimagnetic"}, "notes_on_the_results": {"notes": ["Within 1.5 eV of the Fermi level the density of states, per eV and atom and averaged over about 0.1 eV, is highest (1.55) at −1.10 eV. It stays above half of that from −1.93 to −0.58 eV, which reaches beyond those 1.5 eV. Within 1.5 eV of the Fermi level it is lowest (0.27) at −0.40 eV."]}, "run_times": {"this_property": ["Our DFT code, r²SCAN single point with density of states (11 atoms, 10×10×10 k-mesh, 18×18×18 k-mesh for the density of states, spin-polarised): 95 s on 16 vCPUs (Intel Xeon)."]}}